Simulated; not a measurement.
{"formula": "CsCrOsO6", "space_group": "P312", "property": "magnetic ordering temperature, exchange couplings and magnons", "method": {"name": "r²SCAN linear response, with a classical Monte Carlo", "program": "The DFT code and UppASD 6.0.2"}, "notes": ["These values belong to the calculated collinear order, which may well not be the real one, and another order would have others.", "The spins are turned slightly, with all the electrons free to relax, and the energy is mapped on E = −Σ J e·e over pairs of unit vectors, so a positive J favours parallel spins.", "The model leaves out anisotropy, which can hold a collinear order against a small gain.", "The Curie–Weiss temperature is much rougher than an ordering temperature, and can have the wrong sign where couplings compete.", "A coupling's neighbours are the number of such pairs that an atom of its first site has, on average.", "With the same couplings, quantum spins S would have mean-field and Curie–Weiss temperatures (S + 1)/S times as large as these classical ones.", "The values leave out spin–orbit coupling.", "The remaining notes are on the crystal's structure and ground state.", "r²SCAN can choose the wrong magnetic order, or give one to a crystal that really has none."], "caution": "Some of these results are doubtful; see the notes after them.", "structure": {"cell": {"a": 5.125, "c": 6.635}, "sites": [["Cs", "1a", 0, 0, 0], ["Cr", "1d", "1/3", "2/3", 0.5], ["Os", "1f", "2/3", "1/3", 0.5], ["O", "6l", 0.3974, 0.0084, 0.6577]], "relaxed_in": "r²SCAN", "starting_structure": "a calculated one from the Alexandria database"}, "values": {"neel_temperature_K": null, "mean_field_temperature_K": null, "curie_weiss_temperature_K": -287, "model_keeps_the_order": false, "magnon_bandwidth_meV": null, "mean_spins_with_what_they_induce_μB": {"Cr": 2.85}, "chief_couplings": [{"pair": "Cr–Cr", "distance_Å": 5.12, "neighbours": 2, "spins": "opposed", "J_meV": -17.4}, {"pair": "Cr–Cr", "distance_Å": 5.12, "neighbours": 4, "spins": "half opposed", "J_meV": -9.9}, {"pair": "Cr–Cr", "distance_Å": 8.38, "neighbours": 12, "spins": "half opposed", "J_meV": 0.01}, {"pair": "Cr–Cr", "distance_Å": 8.88, "neighbours": 2, "spins": "parallel", "J_meV": 1.5}, {"pair": "Cr–Cr", "distance_Å": 8.88, "neighbours": 2, "spins": "opposed", "J_meV": -1.1}, {"pair": "Cr–Cr", "distance_Å": 8.88, "neighbours": 2, "spins": "parallel", "J_meV": -0.5}, {"pair": "Cr–Cr", "distance_Å": 10.25, "neighbours": 2, "spins": "opposed", "J_meV": 0.32}, {"pair": "Cr–Cr", "distance_Å": 10.25, "neighbours": 2, "spins": "opposed", "J_meV": 0.17}, {"pair": "Cr–Cr", "distance_Å": 10.25, "neighbours": 2, "spins": "parallel", "J_meV": -0.15}]}, "ground_state": {"method": "r²SCAN", "program": "dft", "energy_above_hull_meV_per_atom": 108, "magnetic_order": "antiferromagnetic", "kind_of_order_is_decided_in_this_method": false}, "notes_on_the_results": {"notes": ["In this calculation it is an insulator, with a gap of 0.34 eV. That is judged on a k-mesh, between whose points so narrow a gap may close. The moment on O (0.12 μB) counts as induced, and not as a spin. Induced moments are by Hirshfeld's partitioning.", "All of one atom's couplings add up to: Cr +37.6 meV. In such a sum each counts as positive where it favours this order. The model fades them out between 7 and 14 Å, and each sum is of the faded ones, though the chief couplings are given whole. Pairs that the crystal's symmetry relates have different couplings in this order, which no Heisenberg model on a rigid lattice would give. One cause may be that the order strains the cell, so that the pairs' lengths differ from those listed by up to 0.05 Å. The couplings are therefore averaged, and then add up to: Cr +24.6 meV. In the model, parallel spins lie 49 meV per spin above this order, with the structure held.", "Cooled in UppASD, the model ends in a spiral or canted state, 6.1 meV per spin below this order. That gain is 33.1% of the cooled state's energy. In that state the Cr–Cr pairs at 5.12 Å that are parallel in this order have a mean cosine of −0.50, and the Cr–Cr pairs at 5.12 Å that are opposed in this order have a mean cosine of −0.50. That is for the averaged couplings. With those that were calculated, a small turn lowers this order's energy.", "In a classical Monte Carlo (UppASD) the cooled state orders at 43 K, against 142 K in mean field. Since that state isn't the collinear order that was calculated, neither of its temperatures is given as a value. Couplings from small turns may not hold so far from the calculated order, so they suggest only that turning some spins would lower it. In one direction its order has next to no stiffness, since its layers or chains are hardly coupled or since couplings cancel, and a lone layer or chain of such spins never quite orders. So the Monte Carlo's figure is only an estimate: the temperature at which the order spreads across the finite sample that was simulated, or across one of its layers. Whether and where the real crystal orders would depend on its anisotropy and on quantum fluctuations, which are left out.", "The response is on a k-mesh of 48 points, with a smearing of 0.05 eV.", "For Cr, Mn, Fe and Ni, r²SCAN's couplings are usually too strong (judging by Alaei et al., arXiv:2504.15764). Classical spins order too low, which partly hides that in the temperature.", "The remaining notes are on the crystal's structure and ground state.", "The magnetic order is undecided, since the states that were compared may fill their orbitals differently.", "In its magnetic order, a distortion shifts atoms by up to 0.02 Å, which is averaged out in the structure that is given.", "The ground state's band edges weren't searched for again with spin–orbit coupling, so its gap with that may be too wide.", "Without a U, the gap in r²SCAN of a compound with moments on an open d shell can be several times too narrow."]}, "run_times": {"this_property": ["r²SCAN single point (36 atoms, 24 k-points, spin-polarised, light settings): 21 s on 16 vCPUs (Intel Xeon).", "r²SCAN single point with exchange couplings (36 atoms, 48 k-points, spin-polarised): 7.9 min on 16 vCPUs (Intel Xeon).", "UppASD, classical Heisenberg Monte Carlo temperature scan with the model's ground state (4 spins and 140 couplings per cell, supercells of some thousands of spins): 4.9 min on 2 vCPUs (AMD EPYC).", "Together these used 2.4 vCPU-hours."]}}